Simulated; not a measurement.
{"formula": "EuY2Te4", "space_group": "P2/m", "property": "Bader charges", "method": {"name": "r²SCAN+rVV10, with Bader's analysis of the density", "program": "our DFT code", "known_error": "In our tests on over 100 crystals, our DFT code's and VASP's mean charges of an element differed by 0.01 e in the median, and by about 0.3 e at most, in perchlorates, where our DFT code's match a calculation with all the electrons."}, "notes": ["A Bader charge is not an oxidation state: in a salt it's usually smaller, and in an alloy it also counts how the atoms share the space.", "Our own script averages the atoms' charges, and gives any maximum of the density on a bond between two like atoms of a non-metal or metalloid to those atoms.", "Electrons between the atoms, as in an electride, count as an atom's unless the density has a maximum there.", "The values leave out spin–orbit coupling.", "The remaining notes are on the crystal's structure and ground state.", "r²SCAN can make the volume of a compound of divalent Eu 5% too small."], "caution": "The crystal's structure or ground state is in some doubt; see the notes after the results.", "values": {"mean_charges_e": {"Eu": 1.42, "Y": 1.86, "Te": -1.28}, "mean_basin_volumes_Å3": {"Eu": 21.6, "Y": 16.4, "Te": 47.7}}, "structure": {"cell": {"a": 7.529, "b": 4.408, "c": 7.816, "beta": 108.11}, "sites": [["Eu", "1a", 0, 0, 0], ["Y", "1f", 0, 0.5, 0.5], ["Y", "1g", 0.5, 0, 0.5], ["Te", "2m", 0.2471, 0, 0.7346], ["Te", "2n", 0.2621, 0.5, 0.2593]], "relaxed_in": "r²SCAN+rVV10", "starting_structure": "a calculated one, made by putting other elements into a structure from the Materials Project or the Crystallography Open Database and relaxing it with the learned potential PET-OMat"}, "ground_state": {"method": "r²SCAN+rVV10", "program": "our DFT code", "energy_above_hull_meV_per_atom": 10, "magnetic_order": "ferromagnetic", "kind_of_order_is_decided_in_this_method": false}, "notes_on_the_results": {"notes": ["The remaining notes are on the crystal's structure and ground state.", "Another structure of this formula, one built by analogy with a form of BaY₂Te₄, in space group Pnma, lies 6 meV per atom below the crystal.", "The magnetic order is undecided, since the lowest states are too close to rank with confidence.", "r²SCAN puts europium's filled 4f states too high, which often closes a gap, and then makes its magnetic order unreliable. In that functional the crystal's electrons nearly fill whole bands, so the real one may well be a semiconductor.", "Spin–orbit coupling takes the ground state's density of states at the Fermi level from 0.16 to 0.61 per eV per atom. So large a change may come from a sharp peak, and is then unreliable.", "r²SCAN+rVV10 can choose the wrong magnetic order in a metal."]}, "run_times": {"this_property": ["Our DFT code, r²SCAN+rVV10 single point with Bader charges (7 atoms, 384 k-points, spin-polarised): 54 s on 16 vCPUs (Intel Xeon)."]}}